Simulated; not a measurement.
{"material": "amorphous SiO₂/largely crystalline HfO₂ with an oxide layer of 75% Sr and 25% Al", "family": "dipole layers between amorphous silica and largely crystalline hafnia", "design": {"dopant": "Al", "codopant": "Sr", "share": 75}, "added_cations_1e14_per_cm2": {"Al": 1.81, "Sr": 5.44}, "method": "Learned potentials made this structure. NEP89 quenched the two films, and PET-MAD relaxed them, and then, with every mass set to 25 u, melted the middle of the stack at 5000 K, held it at 3200 K for 4.5 ps, cooled it to 1400 K in 9 ps and then to 100 K, and relaxed it. r²SCAN at 500 eV (PAW, Γ point, dipole correction) then relaxed it for up to 12 steps, towards 0.12 eV/Å. Atoms tagged 0 stayed where the potentials put them, and those tagged 2 moved as one body. The undoped stacks' and crystalline oxides' values were calculated beforehand in the DFT code, with the same PAW files. A threshold shift is the vacuum step of a blank, which is the same stack with a layer of HfO₂, less this stack's.", "check_against_measurements": "This method missed its check: for six elements, differences between mean shifts were 0.32 V off, where 0.25 was allowed and predicting no change gives 0.44. That supports a large change's direction, and not its size. The other quantities are unchecked. Measured with Al alone, in other stacks: +40 mV for each 10¹⁴/cm² (Suarez-Segovia et al., IEEE Electron Device Letters), and +0.12 V for 0.56 nm of its oxide (Zheng et al., IEEE Transactions on Electron Devices, 2022). Measured with Sr alone, in other stacks: the most negative of five caps of unknown dose (Kirsch et al., Applied Physics Letters, 2008), whose shifts were 0.25 to 0.6 V in size (Sivasubramani et al., VLSI Symposium 2007).", "limits": "There is no silicon channel, gate metal or fixed charge, and the layer was put at the interface by hand. The potentials have no explicit long-range electrostatics. PET-MAD's energies favour large dipoles more than r²SCAN's do, so it probably exaggerates differences between layers. The slab's free faces can set its gap. The melt's height is fixed by an assumed volume for each oxide, which the added thickness mostly repeats.", "note": "This is one small glass. Its step scatters from glass to glass by 0.6 to 1.2 V, depending on the layer, so only the mean of many is a prediction. A state's shares are as the DFT code divides it among the atoms, and another division would give other shares.", "zero_of_the_shifts": "The blank only adds HfO₂ to HfO₂, which should shift nothing, yet its vacuum step lies 0.26 ± 0.05 V from that of the stack with no layer, for an unknown cause. So the zero of these shifts is unsure by about that much, and those from the blank were mostly more negative than the measured ones.", "threshold_shift_of_all_cells_V": {"mean": -0.864, "standard_error": 0.083, "cells": 128, "mean_from_the_stack_with_no_layer": -0.599}, "r2SCAN": {"vacuum_step_hafnia_less_silica_eV": 0.537, "slab_gap_eV": 3.49, "highest_filled_state_shares": {"O": 0.95, "Si": 0.0, "Hf": 0.05, "Sr": 0.0, "Al": 0.0}, "lowest_empty_state_shares": {"O": 0.6, "Si": 0.38, "Hf": 0.0, "Sr": 0.01, "Al": 0.0}, "threshold_shift_V": -2.155, "largest_force_left_eV_per_angstrom": 0.104, "dopants": {"Al": {"effective_coordination_number": 3.96, "oxygen_bond_angstrom": 1.756, "share_of_its_oxygens_on_Si": 0.75, "share_of_its_oxygens_on_Hf": 0.25}, "Sr": {"effective_coordination_number": 5.17, "oxygen_bond_angstrom": 2.516, "share_of_its_oxygens_on_Si": 0.56, "share_of_its_oxygens_on_Hf": 0.6}}, "Si_O_Si_bridges": 40, "oxygens_on_one_Si": 16, "O_O_bonds": 0}, "structure_from_the_learned_potentials": {"cell_angstrom": [10.5, 10.5, 29.0], "elements": "O O O O O O Si Si O Si Si O Si Si O O O Si O O O O O Si O Si O O O O O O Si O O Si Si Si O Si O O O O Si O O O Si O O Si Si Si O Si O O O Si O Si O O O Si O O O Si O O O Hf O Hf O O Hf O O O O O Hf Hf O O O O O O Hf O Hf O O O O Hf O O O O O O Hf Hf Hf Hf O O Hf O O O Hf Hf O O O Hf O O O Hf Hf Hf O Hf O O O Hf Hf O O Hf O O O O O Hf Sr Sr Sr O O O O O O O Al Sr Al Sr O Sr O", "tags": "01001011010111000000111110000110010111011001010100001110001000111111111121122112221212221211211211112221111212112222212221212222212112111211211111111111111111111", "positions_angstrom": [[6.141, 8.973, 7.391], [0.012, 3.601, 12.132], [9.391, 1.949, 9.15], [10.166, 5.298, 6.344], [0.941, 7.907, 10.042], [6.963, 2.756, 8.503], [8.347, 3.209, 9.255], [3.502, 9.77, 14.71], [1.742, 6.793, 5.572], [4.764, 8.569, 10.435], [8.683, 5.002, 6.951], [8.949, 0.404, 11.227], [8.886, 3.601, 12.246], [7.142, 5.73, 13.757], [5.403, 3.307, 6.545], [3.148, 7.397, 7.749], [1.824, 9.548, 8.074], [3.17, 6.574, 6.345], [3.683, 3.306, 8.523], [4.172, 9.455, 9.14], [5.036, 9.567, 14.047], [8.41, 2.283, 13.08], [8.94, 7.645, 11.03], [3.385, 3.45, 10.148], [4.427, 6.96, 10.29], [0.199, 6.823, 6.095], [8.494, 9.266, 6.667], [4.538, 7.1, 5.616], [6.724, 8.22, 5.095], [3.381, 2.124, 11.02], [5.849, 1.506, 14.543], [7.877, 6.436, 6.729], [0.592, 8.653, 8.661], [2.306, 4.711, 13.116], [10.077, 9.801, 9.144], [9.02, 0.42, 9.62], [0.042, 7.569, 11.39], [10.434, 7.864, 16.513], [7.638, 0.006, 8.905], [7.36, 7.393, 11.31], [7.094, 7.19, 12.909], [3.407, 5.007, 6.596], [8.854, 4.558, 8.524], [2.01, 4.302, 10.469], [5.357, 8.448, 6.034], [8.328, 4.892, 12.986], [4.016, 9.436, 6.376], [7.511, 10.326, 13.386], [8.147, 7.855, 5.885], [7.968, 3.675, 6.265], [6.979, 1.038, 6.558], [7.304, 10.127, 7.378], [6.333, 10.444, 14.523], [5.357, 5.663, 10.007], [1.061, 7.958, 17.737], [4.506, 4.257, 7.512], [0.11, 7.644, 7.497], [5.345, 5.358, 8.425], [6.396, 8.585, 10.705], [3.329, 9.028, 7.824], [9.567, 7.525, 5.117], [6.842, 2.643, 6.893], [8.139, 3.482, 10.812], [10.086, 0.477, 13.646], [3.908, 9.013, 11.678], [8.744, 0.699, 12.815], [4.652, 4.388, 10.744], [3.121, 8.283, 15.177], [6.84, 6.03, 10.541], [1.263, 4.666, 11.891], [0.486, 8.641, 12.488], [6.934, 10.098, 15.996], [10.298, 3.607, 23.903], [4.934, 1.979, 16.371], [5.371, 8.122, 17.942], [10.296, 10.298, 22.377], [5.047, 9.179, 22.09], [6.896, 5.395, 20.173], [5.208, 6.905, 19.552], [5.046, 6.457, 21.891], [5.047, 3.928, 22.081], [6.795, 3.608, 23.9], [3.12, 5.264, 20.298], [8.546, 9.183, 22.085], [4.988, 1.344, 19.815], [6.796, 5.046, 22.371], [10.299, 6.414, 23.843], [10.294, 1.164, 23.854], [6.706, 2.608, 19.967], [1.546, 9.178, 22.086], [10.3, 5.249, 20.127], [3.694, 3.308, 15.72], [1.546, 7.705, 23.474], [4.829, 2.815, 18.284], [3.263, 4.065, 18.744], [8.548, 3.933, 22.088], [1.627, 2.85, 18.203], [7.167, 7.969, 19.576], [10.295, 7.819, 19.968], [6.798, 9.503, 18.08], [5.054, 1.207, 21.893], [8.547, 6.46, 21.888], [3.294, 8.854, 23.905], [6.775, 0.053, 20.145], [3.303, 7.682, 19.614], [1.265, 0.124, 18.269], [6.708, 3.952, 18.444], [1.547, 2.459, 23.479], [8.586, 6.608, 19.755], [5.046, 7.707, 23.477], [1.64, 5.332, 18.141], [8.586, 2.906, 18.376], [10.299, 5.044, 22.371], [3.297, 6.411, 23.846], [1.551, 6.455, 21.888], [10.295, 8.855, 23.902], [3.296, 10.292, 22.376], [10.256, 9.438, 18.708], [6.796, 6.414, 23.846], [6.797, 8.856, 23.903], [8.548, 1.212, 21.894], [1.614, 1.402, 19.787], [1.548, 3.926, 22.084], [0.214, 9.045, 15.476], [3.298, 3.605, 23.902], [3.298, 5.044, 22.372], [8.546, 7.71, 23.473], [5.048, 2.46, 23.476], [3.299, 1.163, 23.846], [8.492, 1.483, 19.839], [1.543, 1.206, 21.896], [5.326, 0.393, 18.016], [3.333, 0.094, 20.198], [6.797, 10.298, 22.378], [10.386, 3.908, 18.537], [10.204, 0.068, 20.345], [8.636, 0.19, 18.225], [8.547, 2.46, 23.48], [5.008, 5.312, 18.357], [10.359, 2.514, 20.02], [6.801, 1.165, 23.854], [3.273, 2.609, 20.149], [8.49, 5.445, 18.017], [1.588, 6.693, 19.688], [4.136, 7.115, 13.3], [4.43, 3.195, 13.242], [1.66, 4.638, 15.567], [9.959, 3.898, 16.377], [10.346, 6.419, 15.836], [6.679, 3.094, 16.61], [9.081, 8.224, 17.414], [3.683, 0.364, 15.878], [7.65, 5.841, 15.265], [5.646, 5.196, 13.597], [8.969, 5.388, 16.277], [3.226, 9.236, 17.709], [0.669, 9.633, 13.934], [2.228, 0.04, 11.203], [0.479, 6.083, 11.78], [8.625, 1.774, 16.1], [2.314, 10.296, 13.688]]}, "structure_after_r2SCAN": {"cell_angstrom": [10.5, 10.5, 29.0], "elements": "O O O O O O Si Si O Si Si O Si Si O O O Si O O O O O Si O Si O O O O O O Si O O Si Si Si O Si O O O O Si O O O Si O O Si Si Si O Si O O O Si O Si O O O Si O O O Si O O O Hf O Hf O O Hf O O O O O Hf Hf O O O O O O Hf O Hf O O O O Hf O O O O O O Hf Hf Hf Hf O O Hf O O O Hf Hf O O O Hf O O O Hf Hf Hf O Hf O O O Hf Hf O O Hf O O O O O Hf Sr Sr Sr O O O O O O O Al Sr Al Sr O Sr O", "tags": "01001011010111000000111110000110010111011001010100001110001000111111111121122112221212221211211211112221111212112222212221212222212112111211211111111111111111111", "positions_angstrom": [[6.141, 8.973, 7.391], [-0.018, 3.602, 12.085], [9.391, 1.949, 9.15], [10.166, 5.298, 6.344], [0.95, 7.898, 10.026], [6.963, 2.756, 8.503], [8.344, 3.208, 9.26], [3.428, 9.818, 14.672], [1.742, 6.793, 5.572], [4.751, 8.567, 10.44], [8.683, 5.002, 6.951], [8.883, 0.408, 11.221], [8.86, 3.621, 12.238], [7.111, 5.767, 13.704], [5.403, 3.307, 6.545], [3.148, 7.397, 7.749], [1.824, 9.548, 8.074], [3.17, 6.574, 6.345], [3.683, 3.306, 8.523], [4.172, 9.455, 9.14], [4.965, 9.61, 14.03], [8.374, 2.309, 13.064], [8.927, 7.67, 10.954], [3.367, 3.461, 10.143], [4.415, 6.963, 10.276], [0.199, 6.823, 6.095], [8.494, 9.266, 6.667], [4.538, 7.1, 5.616], [6.724, 8.22, 5.095], [3.35, 2.132, 11.006], [5.744, 1.571, 14.507], [7.877, 6.436, 6.729], [0.592, 8.653, 8.661], [2.253, 4.748, 13.087], [10.077, 9.801, 9.144], [9.015, 0.419, 9.626], [0.016, 7.575, 11.356], [10.312, 7.928, 16.476], [7.638, 0.006, 8.905], [7.354, 7.415, 11.271], [7.116, 7.227, 12.867], [3.407, 5.007, 6.596], [8.854, 4.558, 8.524], [1.99, 4.315, 10.443], [5.357, 8.448, 6.034], [8.33, 4.921, 12.983], [4.016, 9.436, 6.376], [7.435, 10.382, 13.386], [8.147, 7.855, 5.885], [7.968, 3.675, 6.265], [6.979, 1.038, 6.558], [7.304, 10.127, 7.378], [6.239, 10.516, 14.51], [5.346, 5.667, 10.011], [0.909, 8.03, 17.72], [4.506, 4.257, 7.512], [0.11, 7.644, 7.497], [5.345, 5.358, 8.425], [6.382, 8.6, 10.673], [3.329, 9.028, 7.824], [9.567, 7.525, 5.117], [6.842, 2.643, 6.893], [8.108, 3.5, 10.805], [10.045, 0.487, 13.593], [3.879, 9.0, 11.673], [8.684, 0.72, 12.81], [4.634, 4.392, 10.73], [3.021, 8.337, 15.13], [6.835, 6.043, 10.515], [1.224, 4.678, 11.857], [0.461, 8.651, 12.444], [6.806, 10.194, 15.993], [10.113, 3.703, 23.868], [4.805, 2.049, 16.356], [5.194, 8.216, 17.92], [10.111, 10.393, 22.343], [4.862, 9.275, 22.056], [6.713, 5.482, 20.126], [5.03, 6.985, 19.523], [4.861, 6.553, 21.856], [4.862, 4.024, 22.046], [6.61, 3.704, 23.866], [2.937, 5.358, 20.263], [8.361, 9.278, 22.05], [4.799, 1.442, 19.788], [6.611, 5.142, 22.337], [10.114, 6.509, 23.808], [10.109, 1.26, 23.82], [6.522, 2.696, 19.936], [1.36, 9.274, 22.051], [10.123, 5.344, 20.098], [3.58, 3.359, 15.638], [1.361, 7.801, 23.44], [4.654, 2.913, 18.243], [3.084, 4.154, 18.728], [8.362, 4.028, 22.054], [1.456, 2.925, 18.166], [7.008, 8.054, 19.536], [10.108, 7.91, 19.931], [6.614, 9.599, 18.087], [4.869, 1.302, 21.859], [8.361, 6.556, 21.854], [3.108, 8.949, 23.87], [6.587, 0.14, 20.102], [3.126, 7.762, 19.575], [1.077, 0.212, 18.22], [6.53, 4.04, 18.429], [1.361, 2.554, 23.445], [8.415, 6.69, 19.745], [4.861, 7.802, 23.443], [1.459, 5.409, 18.108], [8.412, 2.998, 18.362], [10.114, 5.14, 22.337], [3.112, 6.507, 23.812], [1.366, 6.551, 21.854], [10.11, 8.951, 23.867], [3.111, 10.388, 22.342], [10.078, 9.526, 18.668], [6.611, 6.51, 23.811], [6.612, 8.952, 23.869], [8.362, 1.308, 21.859], [1.434, 1.486, 19.752], [1.363, 4.021, 22.05], [0.149, 9.077, 15.418], [3.113, 3.701, 23.867], [3.112, 5.139, 22.337], [8.361, 7.806, 23.439], [4.863, 2.556, 23.441], [3.114, 1.259, 23.811], [8.318, 1.573, 19.815], [1.358, 1.301, 21.862], [5.142, 0.489, 17.984], [3.148, 0.184, 20.147], [6.612, 10.394, 22.344], [10.218, 3.996, 18.525], [10.03, 0.16, 20.302], [8.459, 0.274, 18.204], [8.362, 2.555, 23.446], [4.828, 5.405, 18.322], [10.188, 2.612, 19.994], [6.616, 1.261, 23.819], [3.094, 2.701, 20.119], [8.35, 5.532, 17.987], [1.409, 6.783, 19.656], [4.07, 7.125, 13.337], [4.36, 3.238, 13.233], [1.517, 4.65, 15.555], [9.804, 3.959, 16.353], [10.224, 6.476, 15.81], [6.534, 3.161, 16.585], [8.947, 8.321, 17.325], [3.574, 0.424, 15.825], [7.535, 5.903, 15.23], [5.626, 5.233, 13.47], [8.84, 5.462, 16.261], [3.056, 9.336, 17.692], [0.624, 9.652, 13.893], [2.216, 0.048, 11.201], [0.415, 6.078, 11.728], [8.49, 1.848, 16.126], [2.256, 10.34, 13.629]]}, "run_times": ["melt and quench of 2 cells with the learned potential PET-MAD, 64 runs (161 atoms): 2,512 to 5,317 s each on 4 vCPUs (AMD EPYC, Intel Xeon).", "r²SCAN relaxation, 128 runs (161 atoms): 124 to 1,238 s each on 16 vCPUs (AMD EPYC, Intel Xeon).", "HSE06 single point, 4 runs (161 atoms): 548 to 778 s each on 16 vCPUs (AMD EPYC, Intel Xeon)."]}